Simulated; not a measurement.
{"formula": "C7H7MnN7O", "space_group": "Cc", "property": "magnetocrystalline anisotropy and orbital moments", "method": {"name": "r²SCAN with spin–orbit coupling, in the projected form, by second variation, without the spins' canting", "program": "dft", "known_error": "On insulators with first-row d³ or high-spin d⁵ ions in our tests, it missed the measured anisotropy by up to 0.35 meV per magnetic atom. On eight of those in the DFT code, second variation missed by up to 0.13 meV, which was half of that crystal's measured value, and gave the wrong sign for one with a tiny anisotropy. r²SCAN has no unique form for spins that can tilt. On 60 random magnets with small cells, in the DFT code but with older PAW data and coarser k-meshes, the spin–orbit part in its multicollinear form, which we trust less, differed from the projected form's by a median of 21%, and had the other sign for 6."}, "notes": ["The anisotropy is for 0 K, and includes the dipolar energy.", "The remaining notes are on the crystal's structure and ground state.", "r²SCAN makes azides too stable beside N₂. So an azide can seem stable though the real one would release energy by giving off N₂.", "Without a U, the gap in r²SCAN+rVV10 of a compound with moments on an open d shell can be several times too narrow.", "r²SCAN+rVV10 can choose the wrong magnetic order, or give one to a crystal that really has none."], "caution": "Some of these results are doubtful; see the notes after them.", "values": {"anisotropy_constant_MJ_per_m3": 0.019, "anisotropy_energy_meV_per_magnetic_atom": 0.029, "easy_axis": "[1 0 −0.57]", "hard_axis": "[0.55 0 1]", "direction_is_clear_of_the_known_error": false}, "structure": {"cell": {"a": 11.218, "b": 11.21, "c": 8.487, "beta": 115.63}, "sites": [["Mn", "4a", 0.0006, 0.173, 0.002], ["C", "4a", 0.0941, 0.3964, 0.5924], ["C", "4a", 0.1395, 0.4866, 0.521], ["C", "4a", 0.1601, 0.2878, 0.6313], ["C", "4a", 0.2498, 0.4656, 0.4904], ["C", "4a", 0.2698, 0.2742, 0.597], ["C", "4a", 0.3127, 0.0624, 0.7222], ["C", "4a", 0.35, 0.1632, 0.6388], ["O", "4a", 0.4473, 0.1585, 0.6073], ["N", "4a", 0.0471, 0.0594, 0.3421], ["N", "4a", 0.1018, 0.1153, 0.2762], ["N", "4a", 0.1893, 0.2243, 0.0212], ["N", "4a", 0.2949, 0.2356, 0.1372], ["N", "4a", 0.3133, 0.3617, 0.5265], ["N", "4a", 0.4026, 0.2456, 0.2479], ["N", "4a", 0.4929, 0.5062, 0.4112], ["H", "4a", 0.0097, 0.4102, 0.6204], ["H", "4a", 0.0921, 0.4271, 0.9907], ["H", "4a", 0.1269, 0.2164, 0.6884], ["H", "4a", 0.2143, 0.0285, 0.637], ["H", "4a", 0.2899, 0.466, 0.9366], ["H", "4a", 0.3055, 0.0927, 0.8403], ["H", "4a", 0.3843, -0.0096, 0.7548]], "relaxed_in": "r²SCAN+rVV10", "starting_structure": "a measured one from the Crystallography Open Database"}, "ground_state": {"method": "r²SCAN+rVV10", "program": "dft", "energy_above_hull_meV_per_atom": 319, "magnetic_order": "antiferromagnetic"}, "notes_on_the_results": {"notes": ["In the calculated order, spins are opposed in all of the Mn–Mn pairs at 5.64 Å and in all at 5.75 Å. The real crystal's pattern can be another.", "Spin–orbit coupling is added to the collinear state by second variation. In r²SCAN the spin moments within atomic spheres are Mn ±4.07 μB. Without spin–orbit coupling, and on a rough k-mesh, the gap is about 1.1 eV.", "The easiest direction comes out as [1 0 −0.57]. Spins along b cost 0.0291 meV per magnetic atom more, and along [0.55 0 1], the hardest, 0.0383. The barrier between the first two is K = 0.0194 MJ/m³, to within about 0.0001 from the k-points and their smearing. K is less than semilocal functionals usually miss by in an insulator, so which direction is easier isn't settled.", "In meV per magnetic atom, the energy along b less that along [1 0 −0.57] is made of +0.0262 from spin–orbit coupling in second variation and +0.0029 from the dipolar fields between the atoms (without a sample's shape). Half the change in each element's spin–orbit energy is Mn +0.0191, C +0.0005, O −0.0018, N +0.0087, H +0.0000. That splits what two elements cause together equally between them, and would add up to the first part if second order were exact.", "Orbital moments projected on orthogonalised (Löwdin) atomic orbitals are all under 0.002 μB.", "The dipolar part is summed over the spin density of the run without spin–orbit coupling. It leaves out each atom's field on itself, taking an atom to be all the points that lie nearest to it. With touching spheres as the atoms, it would be +0.0006 meV per magnetic atom, in place of +0.0029.", "In its projected form, r²SCAN sees the spin density only along the direction that is being tested, so a tilt of the spins away from that direction has no exchange field. Symmetry lets the spins cant when they lie along some of these directions. The projected form leaves out the energy of that canting, which can exceed the whole anisotropy, and reverse its sign. Second variation in the multicollinear form, which includes canting but can also give an ion a false anisotropy, above all one of spin ½, would make the whole energy along b less that along [1 0 −0.57] +0.052 meV per magnetic atom, in place of +0.029.", "The finest k-mesh has 216 points, with a smearing of 0.05 eV. The directions are compared by their free energies at that smearing. The PAW data and the cutoff, of 594 eV, are the defaults of the DFT code."]}, "run_times": {"this_property": ["r²SCAN single point (46 atoms, 3×3×3 k-mesh, spin-polarised): 40 s on 8 vCPUs (Intel Xeon).", "NumPy and SciPy, dipolar sum over the spin density: 48 s on 8 vCPUs (Intel Xeon).", "r²SCAN single point with force-theorem magnetic anisotropy, continued from the converged state, 2 runs (46 atoms, 3×3×3 k-mesh, 6×6×6 k-mesh for the non-self-consistent bands, spin-polarised): 7.0 to 7.5 min each on 8 vCPUs (Intel Xeon).", "Together these used 2.1 vCPU-hours."]}}